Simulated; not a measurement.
{"formula": "Fe2V(PO4)3", "space_group": "C2/c", "property": "electric field gradients and quadrupole couplings", "method": {"name": "r²SCAN+U (U = 2.5 eV on Fe and 1 eV on V)", "program": "dft", "known_error": "In our tests on 74 crystals, none a known magnet or with a U, 83 quadrupole couplings lay typically 10% from the measured ones, but small ones can be far off, and in four salts with nearly degenerate d orbitals Fe's Mössbauer splittings were mostly 1.6 to 3 times too large."}, "notes": ["The gradients are for atoms at rest. Vzz is the tensor's principal value of largest size. A coupling is the size of eQVzz/h, for the isotope's tabulated quadrupole moment Q (Stone, IAEA, INDC(NDS)-0833, 2021). A site's number counts its element's sites in the structure's order.", "The gradients are those of the magnetic state, whose order, uneven filling of the orbitals or slight distortion can give a site a gradient or an asymmetry that the structure's symmetry forbids. Where it makes a site's atoms differ, the largest is given. An NQR line leaves out the hyperfine field of that order, which would split it.", "The remaining notes are on the crystal's structure and ground state.", "The crystal's structure is within 0.1 Å of space group R-3c.", "In our tests on oxides, the gap in r²SCAN with a U missed measured ones by 0.5 eV on average, and was about as often too wide as too narrow.", "r²SCAN+U can choose the wrong magnetic order, or give one to a crystal that really has none.", "With a U, an order of the d orbitals can distort a crystal far more than it really does."], "caution": "The crystal's structure or ground state is in some doubt; see the notes after the results.", "structure": {"cell": {"a": 14.229, "b": 8.574, "c": 8.395, "beta": 123.54}, "sites": [["Fe", "8f", 0.1046, 0.25, 0.1485], ["V", "4c", 0.25, 0.25, 0], ["P", "4e", 0, 0.548, 0.25], ["P", "8f", 0.1499, 0.1002, 0.5477], ["O", "8f", 0.0343, 0.1405, 0.5032], ["O", "8f", 0.0553, 0.4491, 0.1752], ["O", "8f", 0.0955, 0.3438, 0.9043], ["O", "8f", 0.165, 0.1576, 0.393], ["O", "8f", 0.1747, 0.079, 0.0621], ["O", "8f", 0.2341, 0.1702, 0.7491]], "relaxed_in": "r²SCAN+U (U = 2.5 eV on Fe and 1 eV on V)", "starting_structure": "a calculated one from the Materials Project"}, "values": {"sites": {"Fe": {"Vzz_1e21_V_per_m2": 2.55, "asymmetry": 0.29}, "V": {"Vzz_1e21_V_per_m2": -7.9, "asymmetry": 0.51, "Vzz_axis": "at 57° to its shortest bond (to O)", "isotope": "51V", "quadrupole_coupling_size_MHz": 9.93, "highest_NQR_line_MHz": 2.07}, "P1": {"Vzz_1e21_V_per_m2": 2.16, "asymmetry": 0.5}, "P2": {"Vzz_1e21_V_per_m2": 2.14, "asymmetry": 0.43}, "O1": {"Vzz_1e21_V_per_m2": 10.3, "asymmetry": 0.1, "isotope": "17O", "quadrupole_coupling_size_MHz": 6.4, "highest_NQR_line_MHz": 1.91}, "O2": {"Vzz_1e21_V_per_m2": 10.3, "asymmetry": 0.1, "isotope": "17O", "quadrupole_coupling_size_MHz": 6.36, "highest_NQR_line_MHz": 1.9}, "O3": {"Vzz_1e21_V_per_m2": 9.86, "asymmetry": 0.56, "isotope": "17O", "quadrupole_coupling_size_MHz": 6.11, "highest_NQR_line_MHz": 1.74}, "O4": {"Vzz_1e21_V_per_m2": 10.3, "asymmetry": 0.11, "isotope": "17O", "quadrupole_coupling_size_MHz": 6.37, "highest_NQR_line_MHz": 1.91}, "O5": {"Vzz_1e21_V_per_m2": 9.89, "asymmetry": 0.61, "isotope": "17O", "quadrupole_coupling_size_MHz": 6.12, "highest_NQR_line_MHz": 1.73}, "O6": {"Vzz_1e21_V_per_m2": 10.2, "asymmetry": 0.72, "isotope": "17O", "quadrupole_coupling_size_MHz": 6.3, "highest_NQR_line_MHz": 1.75}}}, "ground_state": {"method": "r²SCAN+U", "program": "dft", "energy_above_hull_meV_per_atom": 37, "magnetic_order": "antiferromagnetic", "kind_of_order_is_decided_in_this_method": false}, "notes_on_the_results": {"notes": ["By Löwdin's projections, V's d orbitals hold 3.10 electrons, and dxy + dx²−y² − (dxz + dyz)/2 − dz² is −0.42, with z along the axis of Vzz. These counts move charge from anions to cations, so they compare only between sites with like neighbours, and to about 0.03 electron. A positive imbalance makes Vzz more positive, but uneven p orbitals, which aren't counted, often outweigh it.", "The remaining notes are on the crystal's structure and ground state.", "The crystal's relaxation began in space group R-3c with 36 atoms in the primitive cell, and didn't keep that symmetry.", "The magnetic order is undecided, since the lowest states are too close to rank with confidence.", "The gap depends on the order: in r²SCAN+U and on the same k-points, another state, with a net moment of 2.0 μB per formula unit, has a gap that is 0.17 eV narrower.", "The electrons with a U may settle in several states, and this is the lowest that a search found in this cell."]}, "run_times": {"this_property": ["r²SCAN+U single point with electric field gradients (36 atoms, 105 k-points, spin-polarised): 1.8 min on 16 vCPUs (AMD EPYC).", "r²SCAN+U single point (36 atoms, 105 k-points, spin-polarised): 2.6 min on 16 vCPUs (AMD EPYC).", "Together these used 70 vCPU-minutes."]}}